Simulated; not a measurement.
{"formula": "Ni15CuAl4", "space_group": "P4/mmm", "property": "magnetic ground state among collinear orders", "method": {"name": "r²SCAN", "program": "dft", "known_error": "On metals of V to Ni other than oxides and halides in our tests, it told rightly whether a magnet has a net moment or is an antiferromagnet in 82 of 96, made strong magnets' net moments 14% too large on average, and gave moments to 13 of 22 that have no magnetic order. Its competing phases and elements may have used any of our builds. Put on one zero, their energies agreed within 0.13 meV per atom in nine of ten, but about one magnetic run in fifty ended in another state."}, "notes": ["The moments are spins alone, and a site's is that within a sphere whose radius is about 0.4 of its atom's shortest bond.", "A label such as Ni1 counts that element's sites, in the structure's order.", "Moments that are too large can reverse the polarisation's sign, as they do in iron.", "In our tests r²SCAN made most magnetic metals' net moments too large, a few by over half. A weak moment can be several times too large, and even a large one may not be real."], "caution": "Some of these results are doubtful; see the notes after them.", "values": {"magnetic_order": "ferromagnetic", "kind_of_order_is_decided_in_this_method": true, "net_moment_μB_per_formula_unit": 5.64, "magnetisation_T": 0.3, "site_moments_μB": {"Ni1": 0.6, "Ni2": 0.36, "Ni3": 0.42, "Ni4": 0.36, "Ni5": 0.53, "Ni6": 0.37, "Cu": 0.07, "Al1": -0.03, "Al2": -0.03}, "spin_polarisation_at_fermi_level_percent": -61, "list_of_orders": [{"order": "parallel spins", "energy_meV_per_magnetic_atom": 0}, {"order": "spins opposed in none of the Ni1–Ni5 pairs at 2.48 Å, none of the Ni5–Ni5 pairs at 2.49 Å and all of the Ni3–Ni4 pairs at 3.53 Å (0.3 to 0.6 μB on only 73% of the Ni)", "energy_meV_per_magnetic_atom": 10.1}, {"order": "spins opposed in half of the Ni1–Ni5 pairs at 2.48 Å, half of the Ni5–Ni5 pairs at 2.49 Å and all of the Ni3–Ni4 pairs at 3.53 Å (0.2 μB on only 3/5 of the Ni)", "energy_meV_per_magnetic_atom": 34}]}, "structure": {"cell": {"a": 3.522, "c": 17.601}, "sites": [["Ni", "1a", 0, 0, 0], ["Ni", "2e", 0, 0.5, 0.5], ["Ni", "2g", 0, 0, 0.1993], ["Ni", "2g", 0, 0, 0.3997], ["Ni", "4i", 0, 0.5, 0.0989], ["Ni", "4i", 0, 0.5, 0.2993], ["Cu", "1c", 0.5, 0.5, 0], ["Al", "2h", 0.5, 0.5, 0.1989], ["Al", "2h", 0.5, 0.5, 0.3999]], "relaxed_in": "r²SCAN", "starting_structure": "a calculated one from the Alexandria database"}, "ground_state": {"method": "r²SCAN", "program": "dft", "energy_above_hull_meV_per_atom": 16}, "notes_on_the_results": {"notes": ["By their coarse meshes of k-points, the list's energies can be several meV off.", "The polarisation is averaged over about 0.1 eV, and is negative since it favours the minority spin.", "This is the lowest state found from 47 collinear starts. The list's distances and energies, per Ni, are from rougher runs with fewer k-points, on the structure relaxed from parallel spins. With the two compared states relaxed and with the full k-points, the best other state lies 10.4 meV per Ni higher. The list leaves out further states, from +34 up."]}}